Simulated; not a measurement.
{"formula": "K3P6N11", "space_group": "P4_132", "property": "point defect", "of": {"defect": "Na on K's site", "site": ["K", "8c", 0.7506, 0.7506, 0.7506]}, "method": {"name": "r²SCAN supercell at one k-point, searched from several starting structures in PBEsol, corrected for its size, and set against HSE06's band edges", "program": "VASP 6.6.1, with our DFT code for the band edges and the permittivity, and pydefect 0.10.1 for the correction"}, "notes": ["An electron that might trap itself beside it wasn't sought. Only the nearest neighbours are listed, so longer bonds may be left out. HSE06 often makes so wide a gap too narrow, by a few tenths of an eV or, in the widest, by over 2 eV, so levels may lie further from one edge or both than is given, and one just inside the true gap may be missed. The edges' error also passes into the formation energies of charged states, and of those with a shallow or localised carrier.", "The remaining notes are on the crystal's structure and ground state.", "The gap in r²SCAN is typically 20 to 30% too narrow, by our tests."], "caution": "Some of these results are doubtful; see the notes after them.", "structure": {"cell": {"a": 10.409}, "sites": [["K", "4a", 0.375, 0.375, 0.375], ["K", "8c", 0.7506, 0.7506, 0.7506], ["P", "24e", 0.0334, 0.8221, 0.5516], ["N", "8c", 0.2037, 0.2037, 0.2037], ["N", "12d", 0.125, 0.1976, 0.4476], ["N", "24e", 0.0139, 0.3556, 0.2791]], "relaxed_in": "r²SCAN", "starting_structure": "a calculated one from the Materials Project"}, "values": {"host_band_gap_eV": 5.39, "stable_charges": [0], "transition_levels": [], "formation_energy_with_fermi_level_at_valence_band_top_eV": {"0": 0.19}, "formation_energy_with_fermi_level_in_mid_gap_eV": 0.19, "growth_for_these_energies": {"chemical_potentials_from_elements_at_0_K_eV": {"Na": -0.97, "K": -0.93}, "in_equilibrium_with": ["solid K₃P₇ (structure by analogy)", "solid K₂P₃ from the Materials Project", "solid NaPN₂ from the Materials Project"]}}, "ground_state": {"method": "r²SCAN", "program": "our DFT code", "energy_above_hull_meV_per_atom": 0, "magnetic_order": "none"}, "notes_on_the_results": {"notes": ["Charges from +2 to −2 were calculated, in a supercell of 80 atoms whose images lie 10.4 Å apart. There, at one mean-value k-point, away from Γ, VASP relaxed 16 defect structures with PBEsol, and then, with r²SCAN, the best at each charge that the defect held. A relaxation stops, often at its first step in the second functional, once it is predicted to gain under 4 meV more in the first or 8 meV in the second, and that gain is counted. One that runs out of steps may have up to 50 meV left. The size correction (after Kumagai and Oba) uses a static permittivity of 8.5. Of two sites it is on the one that is lowest at a charge of 0, by 0.68 eV in PBEsol. Its other charges were started only there, and on another site its levels may differ.", "Aligned by the mean electrostatic potential, HSE06's valence-band top lies 0.64 eV below r²SCAN's, and its conduction-band bottom 0.17 eV above r²SCAN's, whose gap is 4.58 eV with the supercell's settings. Unless it is said below, a deep level stays put while those edges move, so its depth changes by that edge's shift.", "At a charge of 0, it has 6 N at 2.53 to 2.64 Å, where K had 6 N at 2.75 to 2.98 Å, and lies 0.7 Å off the site. At a charge of +1 the defect has the localised hole. 56% of its orbital is on one N, with 29% in all on four more N nearby. The first N's 2 bonds to P, of 1.63 Å, lengthen by 0.05 Å, and its 3 bonds to K, of 3.25 to 3.40 Å, lengthen by between 0.09 and 0.25 Å.", "By these energies the crystal can't form from N₂ at 1000 K and 1 bar (−1.03 eV for N), so the growth that needs the least of that gas is taken, whether or not it is the best.", "The following capture's numbers are only for information, and aren't settled, since the energy of one of its two charges isn't. At a charge of +1 the defect can capture an electron from the conduction-band bottom, which frees 5.04 eV. The atoms then move, by 2.4 amu^½ Å in mass-weighted distance, and give 0.82 eV to phonons, so the emission peaks at 4.22 eV. Of that relaxation, 0.29 eV is the correction for the cell's size, mostly for the ions' polarisation beyond it. The motion and its forces are only those within the cell. By the forces that set off that motion, the phonons' mean energy is 98 meV, and so the Huang–Rhys factor is 8.4. That makes the band 0.67 eV wide at half its height in the cold, and 0.68 eV at 300 K. The two states' parabolas cross 5.4 eV up, which is the classical barrier to capture without light. Any error in HSE06's gap passes into these energies.", "A hole traps itself beside it by 0.36 eV, and in the perfect crystal by 0.32 eV, so the defect hardly binds it, and the energy and levels at a charge of +1 aren't counted.", "These numbers aren't settled, and are only for information. With the Fermi level at the valence-band top, the formation energy came out at −0.17 eV at a charge of +1. A localised carrier's energy is from an orbital of the distorted cell without it, and moves with its band edge from r²SCAN to HSE06. Counted from the valence-band top, the runs put the level (+1/0) at 0.36 eV."], "on_the_method": {"known_error": "This sort of defect wasn't checked systematically, but donors' levels deeper than 0.1 eV were 0.4 eV from measured ones on average, and anion vacancies' 0.6 eV; formation energies were 0.5 eV off for Schottky and Frenkel pairs, nearly all in halides, and a like calculation of neutral oxygen vacancies was 0.8 eV off."}}, "run_times": {"this_property": ["Our DFT code, r²SCAN single point (80 atoms, 3×3×3 k-mesh): 14 s on 16 vCPUs (Intel Xeon).", "Our DFT code, HSE06 single point (80 atoms, 4 k-points): 1.7 min on 32 vCPUs (Intel Xeon).", "Our DFT code, r²SCAN single point with band energies (80 atoms, 3×3×3 k-mesh, bands at 4 k-points): 13 s on 16 vCPUs (AMD EPYC).", "Our DFT code, r²SCAN DFPT Γ-point phonons, permittivity and Born charges with their ground state (80 atoms, 3×3×3 k-mesh, further k-points of its own for the field's response): 4.7 min on 16 vCPUs (AMD EPYC).", "pydefect, finite-size charge corrections, 17 runs: 2 to 5 s each on 4 vCPUs, summing to 40 s.", "Its runs, timed or not, include those on the perfect crystal, and any on an element, but not those behind its hull of competing phases."]}}